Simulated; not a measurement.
{"formula": "RuSbS", "space_group": "P2_1/c", "property": "Seebeck coefficient against doping and temperature", "of": {"carriers": "holes"}, "method": {"name": "Boltzmann equation at a constant relaxation time, on r²SCAN's bands with spin–orbit coupling", "program": "The DFT code and BoltzTraP2 26.3.1"}, "notes": ["BoltzTraP2 interpolated the bands from 316 k-points that symmetry leaves distinct, and misses further points near the edges by about 2 meV.", "Each mass is that of one parabolic band with as many holes and the same conductivity or Seebeck coefficient. Those are of the holes alone, and count the undoped crystal's own among them.", "The values without an axis are for grains of all orientations side by side. In so low a symmetry the axes are the conductivity's principal ones, which are found anew at each doping and temperature.", "While one sign of carrier conducts, the coefficient depends on how the relaxation time changes with energy, and not on its length. The second set of values has scattering in proportion to the density of states, which in doped crystals missed measurements by more, nearly always falling short, and sometimes had the wrong sign.", "Doping only moves the Fermi level in the static crystal's bands, which is crude at 10²¹ per cm³. Phonon drag and polarons are left out, and whether the crystal can be so doped or so heated isn't calculated."], "caution": "Some of these results are doubtful; see the notes after them.", "values": {"net_doping_per_cm3": [1e+18, 1e+19, 1e+20, 1e+21], "seebeck_coefficient_microvolt_per_K": {"300 K": [636, 440, 262, 116], "600 K": [757, 559, 363, 177], "900 K": [378, 591, 407, 213]}, "seebeck_coefficient_with_scattering_by_density_of_states_microvolt_per_K": {"300 K": [470, 276, 109, 37], "600 K": [630, 433, 242, 89], "900 K": [294, 500, 319, 141]}, "seebeck_coefficient_by_axis_microvolt_per_K": {"best conducting": {"300 K": [654, 458, 277, 122], "600 K": [768, 570, 373, 185], "900 K": [496, 602, 413, 218]}, "second": {"300 K": [611, 416, 240, 107], "600 K": [745, 547, 352, 171], "900 K": [287, 583, 404, 212]}, "third": {"300 K": [646, 449, 267, 115], "600 K": [752, 555, 358, 169], "900 K": [299, 580, 400, 205]}}, "conductivity_over_relaxation_time_1e18_per_ohm_m_s": {"300 K": [0.029, 0.29, 2.7, 21], "600 K": [0.019, 0.18, 1.8, 16], "900 K": [0.029, 0.14, 1.3, 12]}, "conductivity_over_relaxation_time_by_axis_1e18_per_ohm_m_s": {"best conducting": {"300 K": [0.034, 0.34, 3.3, 28], "600 K": [0.024, 0.24, 2.4, 22], "900 K": [0.037, 0.19, 1.8, 17]}, "second": {"300 K": [0.033, 0.32, 2.9, 19], "600 K": [0.018, 0.18, 1.7, 15], "900 K": [0.03, 0.13, 1.2, 11]}, "third": {"300 K": [0.02, 0.2, 1.9, 15], "600 K": [0.013, 0.13, 1.3, 11], "900 K": [0.022, 0.095, 0.92, 8.3]}}, "undoped_seebeck_coefficient_microvolt_per_K": {"600 K": 213, "900 K": 93}, "undoped_seebeck_coefficient_with_scattering_by_density_of_states_microvolt_per_K": {"600 K": 108, "900 K": 36}, "undoped_seebeck_coefficient_by_axis_microvolt_per_K": {"best conducting": {"600 K": 480, "900 K": 264}, "second": {"600 K": 104, "900 K": -25}, "third": {"600 K": 7, "900 K": 1}}, "undoped_conductivity_over_relaxation_time_1e18_per_ohm_m_s": {"600 K": 0.00043, "900 K": 0.025}, "undoped_conductivity_over_relaxation_time_by_axis_1e18_per_ohm_m_s": {"best conducting": {"600 K": 0.00047, "900 K": 0.029}, "second": {"600 K": 0.00044, "900 K": 0.027}, "third": {"600 K": 0.00037, "900 K": 0.02}}, "undoped_carriers_of_each_sign_per_cm3": {"600 K": 1.4e+16, "900 K": 1e+18}, "fermi_level_below_the_valence_band_top_eV": {"300 K": [-0.1, -0.04, 0.02, 0.11], "600 K": [-0.31, -0.19, -0.07, 0.07], "900 K": [-0.5, -0.36, -0.18, 0.01]}, "conductivity_mass_in_electron_masses": {"300 K": [0.98, 0.99, 1.1, 1.4], "600 K": [1.5, 1.5, 1.6, 1.8], "900 K": [2.1, 2.1, 2.1, 2.3]}, "seebeck_mass_in_electron_masses": {"300 K": [3.0, 3.1, 3.5, 4.3], "600 K": [3.8, 3.9, 3.9, 3.9], "900 K": [3.7, 3.7, 3.7, 3.6]}, "highest_power_factor_over_relaxation_time_1e10_W_per_m_K2_s": {"300 K": 29, "600 K": 49, "900 K": 55}, "doping_at_that_power_factor_per_cm3": {"300 K": 7e+20, "600 K": 1e+21, "900 K": 1e+21}, "seebeck_coefficient_at_that_power_factor_microvolt_per_K": {"300 K": 140, "600 K": 177, "900 K": 213}, "gap_of_these_bands_eV": 1.05}, "structure": {"cell": {"a": 6.221, "b": 6.158, "c": 6.232, "beta": 111.59}, "sites": [["Ru", "4e", 0.204, 0.0124, 0.1974], ["Sb", "4e", 0.3506, 0.6287, 0.1291], ["S", "4e", 0.1471, 0.1321, 0.8204]], "relaxed_in": "r²SCAN", "starting_structure": "a calculated one from the Materials Project"}, "ground_state": {"method": "r²SCAN", "program": "dft", "energy_above_hull_meV_per_atom": 0, "magnetic_order": "none"}, "notes_on_the_results": {"notes": ["The undoped crystal's own electrons and holes change the coefficient by 10 μV/K or more up to 10¹⁹ per cm³ at 900 K, and the second set's often at heavier doping and lower temperature too. Those values hang on the gap, and on giving electrons and holes the same relaxation time. r²SCAN usually makes a gap too narrow. HSE06 gives these bands a gap of 1.49 eV.", "The bands have a gap of 1.05 eV, against a gap of 1.05 eV without spin–orbit coupling.", "Within 0.3 eV of their top, the valence bands have maxima at the zone-boundary point k = (0.5, 0, 0) (one valley), at a point near k = (0.4, 0.5, −0.54) (2 valleys, 0.03 eV lower), at the zone-boundary point k = (0, 0.5, 0.5) (one valley, 0.06 eV lower), at a point near k = (0.5, 0, −0.28) (2 valleys, 0.07 eV lower) and further off at other points. Here k is in the reciprocal axes of the conventional cell. Valleys with a barrier of under 15 meV between them count as one.", "The undoped values hang on the gap, and the coefficient above all on the assumption that electrons and holes have the same relaxation time. At 600 K they hold only for a perfect crystal, since a real one's defects can outnumber so few carriers. At 300 K the gap is too wide for the sums to give them.", "The highest power factor is sought among the dopings of 10¹⁷ to 10²¹ per cm³ that give the coefficient the carriers' own sign, and leave the Fermi level within 0.5 eV of the gap. At 600 and 900 K it is still rising at one of those limits.", "The remaining notes are on the crystal's structure and ground state.", "Without spin–orbit coupling, a narrow gap in r²SCAN of a compound of Sb, Te, Hg or Tl can be too wide as well as too narrow."], "on_the_method": {"known_error": "In our only tests with gaps over 1 eV in r²SCAN, on three oxides and TiCoSb, whose gaps reach 2.2 eV, it fell short of all 14 measured coefficients, typically by a third."}}, "run_times": {"this_property": ["r²SCAN+SOC single point with band energies, 4 runs (12 atoms, 40 k-points): from 12 s (bands at 14 k-points) to 42 s (bands at 139 k-points) on 16 vCPUs (AMD EPYC), summing to 1.9 min.", "BoltzTraP2, band interpolation and Boltzmann transport (12 atoms, 14 bands, 316 irreducible k-points): 8 s on 4 vCPUs (AMD EPYC).", "BoltzTraP2, band interpolation and search for valleys (12 atoms, 14 bands, 316 irreducible k-points): 4 s on 4 vCPUs (AMD EPYC).", "Together these used 31 vCPU-minutes."]}}